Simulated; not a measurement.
{"formula": "LiPu2N3", "space_group": "Immm", "property": "magnetic ground state among collinear orders", "method": {"name": "r²SCAN", "program": "dft", "known_error": "On compounds of Ce, Yb and the actinides in our tests, it told rightly whether a magnet has a net moment or is an antiferromagnet in 29 of 41, and gave moments to 30 of 43 that have no magnetic order."}, "notes": ["The moments are spins alone, and a site's is that within a sphere whose radius is about 0.4 of its atom's shortest bond.", "A label such as N1 counts that element's sites, in the structure's order.", "A partly filled 5f shell has several states in r²SCAN, and a calculation can end in one that is up to 0.1 eV per atom above the lowest, with another gap and another ranking of the magnetic orders.", "The moments on plutonium are the spins alone, without the orbital moment, which opposes the spin and is usually as large or larger. The real moments on plutonium, and their order, may be quite different, or they may vanish.", "The fillings of the 5f orbitals in these states weren't compared, so some of the difference between them may not be a coupling of the spins.", "r²SCAN puts the filled 5f levels of plutonium too high and the empty ones too low, so the real gap may be much wider than r²SCAN's. Spin–orbit coupling, which is left out, splits the 5f bands of plutonium, and may change the band gap markedly."], "caution": "Some of these results are doubtful; see the notes after them.", "structure": {"cell": {"a": 3.548, "b": 4.441, "c": 10.828}, "sites": [["Li", "2a", 0, 0, 0], ["Pu", "4i", 0, 0, 0.3441], ["N", "2d", 0.5, 0, 0.5], ["N", "4j", 0.5, 0, 0.2044]], "relaxed_in": "r²SCAN", "starting_structure": "a calculated one from the Alexandria database"}, "values": {"magnetic_order": "ferromagnetic", "kind_of_order_is_decided_in_this_method": true, "net_moment_μB_per_formula_unit": 8.0, "magnetisation_T": 1.09, "site_moments_μB": {"Pu": 3.67, "N1": -0.19, "N2": -0.2}, "list_of_orders": null}, "ground_state": {"method": "r²SCAN", "program": "dft", "energy_above_hull_meV_per_atom": null}, "notes_on_the_results": {"notes": ["The pairs that N bridges at over 140° are Pu–N–Pu at 4.44 Å (153°) and 4.90 Å (180°).", "This is the lowest state found from 11 collinear starts. With the two compared states relaxed and with the full k-points, the best other state lies 21 meV per Pu higher.", "The runs that ranked the magnetic orders may have filled the f orbitals differently, so the energies of the first, rougher runs aren't listed.", "An order of the f orbitals shifts atoms by up to 0.01 Å, which is averaged out in the structure that is given.", "The f electrons can settle in several states here, and a plain start needn't reach the lowest. So after a first relaxation and search of the magnetic orders, the DFT code searched for it, on coarse settings and with no symmetry imposed. The r²SCAN structure and order were then found again, starting from that search's orbitals, which may have less symmetry than the structure that is given. A lower state may still exist, as in a larger cell. The starts and orders that this record tells of are the second search's. Each search of the orbitals was also tried with a negligible U, of 10⁻⁶ eV, which can change where it ends. The crystal isn't compared with competing phases, since their orbitals weren't searched in that way. The ground state wasn't run with spin–orbit coupling, since such a run can't be started from chosen orbitals here."]}}